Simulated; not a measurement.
{"formula": "LiIn(CN2)2", "space_group": "Pbcn", "property": "band gap under pressure", "method": {"name": "r²SCAN, from cells of slightly less and more volume with the shape and atoms relaxed, at 0 K", "program": "dft", "known_error": "In our tests of r²SCAN on nine mostly stiff crystals without moments, the gap's dE/d ln V was on average 1.0 eV from the measured one and its dE/dP 7 meV per GPa, though a soft crystal's error per GPa can be many times that."}, "notes": ["The remaining notes are on the crystal's structure and ground state.", "The gap in r²SCAN is typically 20 to 30% too narrow, by our tests."], "caution": "Some of these results are doubtful; see the notes after them.", "structure": {"cell": {"a": 9.567, "b": 6.756, "c": 5.866}, "sites": [["Li", "4c", 0, 0.1135, 0.25], ["In", "4c", 0, 0.6326, 0.25], ["C", "8d", 0.2505, 0.122, 0.5833], ["N", "8d", 0.1241, 0.1286, 0.5905], ["N", "8d", 0.1204, 0.3879, 0.075]], "relaxed_in": "r²SCAN", "starting_structure": "a calculated one from the Materials Project"}, "values": {"gap_slope_with_pressure_meV_per_GPa": -5.2, "gap_slope_with_log_volume_eV": 0.32, "least_direct_gap_slope_with_log_volume_eV": 0.41, "hydrostatic_bulk_modulus_GPa": 61.8}, "ground_state": {"method": "r²SCAN", "program": "dft", "energy_above_hull_meV_per_atom": 0, "band_gap_eV": 3.46, "magnetic_order": "none"}, "notes_on_the_results": {"notes": ["With 2% less and more volume (steps of 0.02 in ln V), and the shape and atoms relaxed, the pressure changes by +1.30 and −1.17 GPa, which is a bulk modulus of 61.8 GPa. Each 1% of volume changes a by 0.06%, b by 0.53% and c by 0.41%.", "The r²SCAN gap changes by −10 meV when squeezed and by +3 meV when stretched, so dE/d ln V is 0.32 eV and dE/dP is −5.2 meV per GPa. The two sides differ, so that slope is rough.", "The least direct gap changes by −11 meV when squeezed and by +6 meV when stretched, so its dE/d ln V is 0.41 eV and its dE/dP is −6.7 meV per GPa. The two sides differ, so that slope is rough.", "A slope of under 1 eV in the volume is within the method's error, so even its sign is unsure."]}, "run_times": {"this_property": ["r²SCAN relaxation in a fixed cell, 8 runs (32 atoms, 96 k-points): from 13 s (2 steps) to 35 s (6 steps) on 16 vCPUs (AMD EPYC), summing to 2.9 min.", "r²SCAN single point with band energies, 3 runs (32 atoms, 24 k-points): from 10 s (bands at 30 k-points) to 15 s (bands at 77 k-points) on 16 vCPUs (AMD EPYC), summing to 40 s.", "Together these used 58 vCPU-minutes."]}}